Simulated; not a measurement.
{"formula": "RhInSn", "space_group": "F-43m", "property": "optical response and colour of a metal", "method": {"name": "r²SCAN", "program": "dft", "known_error": "In our tests on 21 metals, its reflectance near 633 nm missed the measured one by 4 percentage points in the median, but by 19 to 28 in copper, TiN and AuAl₂, and in an earlier test by 38 in VN."}, "notes": ["The spectrum is that of independent particles, without local fields or spin–orbit coupling. The free electrons' damping isn't calculated, but taken as 0.1 eV. The transitions between bands are smeared by 0.1 eV, and their lifetimes, which would smooth peaks and dips, are left out.", "A reflectance is a flat surface's at normal incidence, and the colour is that of its mirror reflection in daylight. They and ε are means over polarisations. The film is free-standing and has that mean ε, and the sunlight is AM1.5G. The sphere is far smaller than the wavelength, and a value for a range is a mean over photon energy. The dip is the lowest clear local minimum from 390 to 750 nm, and its place is only rough.", "The lowest plasmon is taken as the first energy at which ε₁ rises through zero with an ε₂ under 2, or under 5 if that zero is sharp. The strongest peak of energy loss can lie far higher. Over 8 eV ε₁ often grazes zero, so the plasmon can be many eV wide, and another zero could have counted. Its energy hasn't been tested against measurement."], "structure": {"cell": {"a": 6.317}, "sites": [["Rh", "4a", 0, 0, 0], ["In", "4c", 0.25, 0.25, 0.25], ["Sn", "4d", 0.75, 0.75, 0.75]], "relaxed_in": "r²SCAN", "starting_structure": "a calculated one from the Open Quantum Materials Database"}, "values": {"unscreened_plasma_energy_of_free_electrons_eV": 7.22, "lowest_plasmon_eV": 13.54, "interband_onset_eV": null, "reflectance_percent": {"450 nm": 47, "550 nm": 42, "633 nm": 40, "650 nm": 41}, "permittivity_at_633_nm": {"ε1": -0.19, "ε2": 8.5}, "dip_in_reflectance": {"wavelength_nm": 630, "reflectance_percent": 40}, "interband_ε2": {"0.5 eV": 24, "0.75 eV": 20, "1 eV": 8.6, "1.25 eV": 5.1, "1.5 eV": 4.2, "2 eV": 8.5, "3 eV": 16, "5 eV": 7.1}, "plasmonic_quality_−ε1/ε2_at_633_nm": 0.02, "colour_CIELAB": {"L*": 71, "a*": 2, "b*": -6, "C*": 6}, "sunlight_absorbed_by_an_opaque_piece_percent": 34, "daylight_through_a_10_nm_film_percent": 38, "absorption_of_a_small_sphere_in_water_um2_per_um3": {"400 to 700 nm": 19, "700 to 1350 nm": 7.1}, "mean_interband_ε2_from_800_to_2500_nm": 11}, "ground_state": {"method": "r²SCAN", "program": "dft", "energy_above_hull_meV_per_atom": 50, "magnetic_order": "none"}, "notes_on_the_results": {"notes": ["The mean ε₁ first rises through zero at 1.98 eV, but with an ε₂ of 8.8 that is too damped to count as a plasmon. The lowest zero that is sharp, or has little loss, is the plasmon at 13.54 eV.", "Up to 8 eV, the mean ε₂ of the transitions between bands has local peaks of 17 at 2.9 eV and 12 at 6.0 eV. It is already over 1 at 0.3 eV, the lowest energy that is looked at, so no onset is given. A clear window, in which it stays under 1 just above the plasmon, is looked for only where the plasmon lies under 5 eV.", "Between 0.5 and 5 eV, a small sphere of it in water absorbs with its most prominent peak at 4.34 eV, where its cross-section for each volume is 75 μm² per μm³ and ε is −1.5 + 5.4i. The sphere's plasmon needs ε₁ near −3.5 and a small ε₂."]}, "run_times": {"this_property": ["r²SCAN single point with independent-particle optics (3 atoms, 1,024 k-points, 47 bands, k·p interpolation between the k-points): 25 s on 4 vCPUs (AMD EPYC)."]}}